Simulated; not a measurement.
{"formula": "CaWO4", "space_group": "I4_1/a", "property": "an insulator's gap by self-consistent GW, the same whatever the starting functional", "method": {"name": "QSGW, starting from the crystal as relaxed in r²SCAN", "program": "VASP 6.6.1; our DFT code", "as_run": ["QSGW, by VASP on top of our DFT code's G₀W₀, on the structure that r²SCAN relaxed in our DFT code, without spin–orbit coupling or phonons. Starting from HSE06, the levels and orbitals are iterated in both G and the screening."], "by_quantity": ["band gap, least direct gap: QSGW"], "in_general": "Quasiparticle self-consistent GW iterates the levels and orbitals until they reproduce themselves, so it doesn't depend on the starting functional. Its screening lacks the attraction between electrons and holes and is too weak, so its gaps were 0.55 eV wider than measured ones on average over 154 crystals (Großmann and colleagues, 2025). Spin–orbit coupling and phonons, which both narrow gaps, are left out. Our DFT code calculates the first step and VASP the further cycles. Our own scripts extrapolate the first step in plane waves and k-points, add the cycles' change, corrected for their coarse mesh, and interpolate onto denser bands."}, "notes": ["QSGW, by VASP on top of our DFT code's G₀W₀, on the structure that r²SCAN relaxed in our DFT code, without spin–orbit coupling or phonons. Starting from HSE06, the levels and orbitals are iterated in both G and the screening.", "Spin–orbit coupling on W can narrow the gap by tenths of an eV or more where its p or d states form a band edge, above all a degenerate one."], "caution": "Some of these results are doubtful; see the notes after them.", "values": {"band_gap_by_QSGW_in_eV": 7.73, "least_direct_gap_by_QSGW_in_eV": 7.73}, "structure": {"origin_choice": 2, "cell": {"a": 5.241, "c": 11.345}, "sites": [["Ca", "4a", 0, 0.25, 0.125], ["W", "4b", 0, 0.25, 0.625], ["O", "16f", 0.1539, 0.0086, 0.7109]], "relaxed_in": "r²SCAN", "starting_structure": "a measured one from the Crystallography Open Database"}, "notes_on_the_results": {"notes": ["Band gap by QSGW: 7.73 eV, direct, at Γ. Other k-points, in another valley or along a flat band, lie so near an edge in energy that whether the gap is direct is too close to tell.", "Between the two edge states HSE06 gives a gap of 5.70 eV, one step of GW from it gives 6.90 and QSGW gives 7.73."], "on_the_method": {"caveats": ["The numerical error is about ±0.11 eV, its largest part from the first step's extrapolations."], "uncertainty_of_the_calculation": {"band gap": "0.11 eV"}}}, "run_times": {"this_calculation": ["Our DFT code, G₀W₀@HSE06 quasiparticle energies with their ground state, 2 runs (12 atoms, 402 bands, 100 eV screening cutoff): 3.4 min (16 k-points) and 7.8 min (32 k-points) on 4 vCPUs (Intel Xeon).", "Our DFT code, G₀W₀@r²SCAN quasiparticle energies with their ground state, 2 runs (12 atoms, 16 k-points): 2.1 min (402 bands, 100 eV screening cutoff) and 3.5 min (443 bands, 105 eV screening cutoff) on 4 vCPUs (Intel Xeon).", "Our DFT code, G₀W₀@r²SCAN quasiparticle energies with their ground state, 2 runs (12 atoms, 16 k-points): 8.5 min (812 bands, 165 eV screening cutoff) and 14 min (1,545 bands, 260 eV screening cutoff) on 16 vCPUs (Intel Xeon).", "Our DFT code, r²SCAN single point with band energies (12 atoms, 75 k-points, bands at 5 k-points): 11 s on 4 vCPUs (Intel Xeon)."]}}